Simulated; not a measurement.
{"formula": "LaCoGa4", "space_group": "Pmma", "property": "relaxed structure and formation energy", "method": {"name": "r²SCAN", "program": "dft", "known_error": "On alloys and other crystals with few anions or none in our tests, it missed measured formation enthalpies by 0.05 eV per atom and volumes by 1.5% on average. Its competing phases and elements may have used any of our builds. Put on one zero, their energies agreed within 0.13 meV per atom in nine of ten, but about one magnetic run in fifty ended in another state."}, "notes": ["A learned potential took the relaxation's first steps, and DFT finished it. No distortion of lower symmetry was looked for, except any that an order of spins or orbitals brings, so the crystal may be unstable against one.", "The hull is built from a list of measured and predicted phases of these elements, in the same method. Most of those were relaxed by a learned potential and then loosely by DFT, which in a few left the potential's cell as it was.", "In our tests the cohesive energies of 22 transition metals missed by 0.4 eV per atom on average, and a compound carries its elements' errors in proportion.", "The states at the Fermi level are averaged over about 0.1 eV.", "A label such as Ga1 counts that element's sites, in the structure's order.", "The formation energy is relative to double hcp La, ferromagnetic fcc Co (lower in r²SCAN than its usual form) and α-Ga.", "r²SCAN puts the magnetic metals Cr, Fe and Co too low in energy beside many of their compounds, so one that has been made can seem unstable, most of all where that element is among its competing phases. In our tests, the formation energies of CoSb, Co₂P, Zr₂Co, HfCo₂, FeGe, FeSi and Cr₃Si lay about 0.1 to 0.2 eV per atom above measured ones, but those of Pt's alloys with Cr or Fe (CrPt₃, FePt, FePt₃ and Fe₃Pt) lay about as far below."], "values": {"formation_energy_eV_per_atom": -0.479, "energy_above_hull_meV_per_atom": 42, "cohesive_energy_eV_per_atom": 3.81, "band_gap_eV": 0.0, "states_at_fermi_level_per_eV_per_atom": 0.24, "unenhanced_sommerfeld_coefficient_mJ_per_K2_per_mol_of_atoms": 0.56, "density_g_per_cm3": 7.38, "volume_Å3_per_atom": 17.87, "magnetic_order": "none", "dimensions_of_bonding": 3, "is_polar": false, "nearest_neighbours_Å": {"Co–Ga": 2.28, "La–Co": 3.04}, "neighbours": {"La": "1 Co at 3.04 Å and 12 Ga at 3.11 to 3.32 Å", "Co": "8 Ga (2 at 2.28, 4 at 2.56 and 2 at 2.59 Å, the nearest two 112° apart) and 1 La at 3.04 Å", "Ga1": "2 Co at 2.28 Å (180° apart), 8 Ga (4 at 2.79 and 4 at 2.94 Å) and 2 La at 3.29 Å", "Ga2": "2 Co at 2.59 Å, 8 Ga (2 at 2.75, 4 at 2.79 and 2 at 2.98 Å) and 2 La at 3.11 Å [distorted cuboctahedron]", "Ga3": "2 Co at 2.56 Å, 6 Ga at 2.71 to 3.08 Å and 4 La (2 at 3.22 and 2 at 3.32 Å)"}, "lowest_mixture_of_other_formulas": [{"formula": "La3Ga8", "space_group": "Immm", "share_of_atoms": 0.611, "formation_energy_eV_per_atom": -0.727, "structure_is_from": "Alexandria"}, {"formula": "CoGa", "space_group": "Pm-3m", "share_of_atoms": 0.222, "formation_energy_eV_per_atom": -0.189, "structure_is_from": "the Materials Project"}, {"formula": "CoGa2", "space_group": "P4/mmm", "share_of_atoms": 0.167, "formation_energy_eV_per_atom": -0.204, "structure_is_by_analogy": true}], "energy_above_that_mixture_meV_per_atom": 42}, "structure": {"cell": {"a": 7.562, "b": 4.046, "c": 7.009}, "sites": [["La", "2e", 0.25, 0, 0.3846], ["Co", "2e", 0.25, 0, 0.8177], ["Ga", "2a", 0, 0, 0], ["Ga", "2f", 0.25, 0.5, 0.0483], ["Ga", "4j", 0.0711, 0.5, 0.7061]], "relaxed_in": "r²SCAN", "before_relaxation": {"source": "a calculated one from the Alexandria database", "space_group": "Pmma", "cell": {"a": 7.601, "b": 4.092, "c": 7.043}, "sites": [["La", "2e", 0.25, 0, 0.3834], ["Co", "2e", 0.25, 0, 0.8126], ["Ga", "2a", 0, 0, 0], ["Ga", "2f", 0.25, 0.5, 0.0477], ["Ga", "4j", 0.0685, 0.5, 0.7014]]}}, "notes_on_the_results": {"notes": ["Another structure of this formula, one built by analogy with a form of SmCoGa₄, in space group Cmcm, lies 1 meV per atom below the crystal, which counts as a tie, and has nearly the same volume.", "The relaxed crystal is itself among the listed phases, one built by analogy with a form of LaCoAl₄.", "No lower state came from starting with parallel or opposed spins.", "Its electrons could fill whole bands, but these overlap the next by at least 0.73 eV."]}, "run_times": {"relaxation_and_ground_state": ["The learned potential PET-OMat, first guess at the structure, which DFT may not use (12 atoms): 7 s on 4 vCPUs (Intel Xeon).", "r²SCAN single point, 7 runs (12 atoms): from 22 s (160 k-points, light settings) to 92 s (160 k-points, spin-polarised, light settings) on 4 vCPUs (Intel Xeon), summing to 5.3 min.", "r²SCAN single point, 5 runs: from 9 s (24 atoms, 80 k-points, spin-polarised, light settings) to 33 s (12 atoms, 450 k-points) on 16 vCPUs, summing to 91 s.", "r²SCAN relaxation (12 atoms, 168 k-points, 6 steps): 18 s on 16 vCPUs (Intel Xeon).", "r²SCAN single point with band energies (12 atoms, 224 k-points, bands at 210 k-points): 27 s on 16 vCPUs (Intel Xeon).", "Together these used 58 vCPU-minutes."]}}